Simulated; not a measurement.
{"formula": "Li2LaPuO2Se2", "space_group": "P4mm", "property": "magnetic ground state among collinear orders", "method": {"name": "r²SCAN", "program": "dft", "known_error": "On compounds of Ce, Yb and the actinides in our tests, it told rightly whether a magnet has a net moment or is an antiferromagnet in 29 of 41, and gave moments to 30 of 43 that have no magnetic order."}, "notes": ["The moments are spins alone, and a site's is that within a sphere whose radius is about 0.4 of its atom's shortest bond.", "The values with spin–orbit coupling rest on a further run, with no atom moved and the spins started along c. All the others leave it out. A small change in an actinide's spin doesn't show that the coupling matters little.", "A partly filled 5f shell has several states in r²SCAN, and a calculation can end in one that is up to 0.1 eV per atom above the lowest, with another gap and another ranking of the magnetic orders.", "The moments on plutonium are the spins alone, without the orbital moment, which opposes the spin and is usually as large or larger. The real moments on plutonium, and their order, may be quite different, or they may vanish. With five 5f electrons plutonium's real moment is about 1 μB at most, and with six it is zero, so a larger spin here doesn't mean a larger real moment.", "r²SCAN puts the filled 5f levels of plutonium too high and the empty ones too low, so the real gap may be much wider than r²SCAN's.", "The ground state's two gaps alone don't show whether spin–orbit coupling has inverted the bands.", "With spin–orbit coupling a gap in r²SCAN is usually too narrow, unless the bands are inverted, so it needn't be nearer the real one than the gap without."], "caution": "Some of these results are doubtful; see the notes after them.", "values": {"magnetic_order": "ferromagnetic", "kind_of_order_is_decided_in_this_method": false, "net_moment_μB_per_formula_unit": 5.0, "magnetisation_T": 0.39, "site_moments_μB": {"Pu": 4.37}, "with_spin_orbit": {"sizes_of_spin_moments_μB": {"Pu": 4.2}, "net_spin_moment_μB_per_formula_unit": 4.83}, "without_it_on_the_same_k_points": {"sizes_of_spin_moments_μB": {"Pu": 4.37}, "net_spin_moment_μB_per_formula_unit": 5.0}, "list_of_orders_from_another_structure_or_filling": [{"order": "spins opposed in half of the Pu–Pu pairs at 4.03 Å and all at 9.05 Å", "energy_meV_per_magnetic_atom": -122}, {"order": "spins opposed in half of the Pu–Pu pairs at 4.03 Å and none at 9.05 Å", "energy_meV_per_magnetic_atom": -122}, {"order": "spins opposed in half of the Pu–Pu pairs at 4.03 Å and half at 9.05 Å", "energy_meV_per_magnetic_atom": -105}, {"order": "spins opposed in none of the Pu–Pu pairs at 4.03 Å and all at 9.05 Å", "energy_meV_per_magnetic_atom": -23}, {"order": "parallel spins", "energy_meV_per_magnetic_atom": 0}, {"order": "spins opposed in all of the Pu–Pu pairs at 4.03 Å and all at 9.05 Å", "energy_meV_per_magnetic_atom": 103}]}, "structure": {"cell": {"a": 4.05, "c": 9.022}, "sites": [["Li", "2c", 0.5, 0, 0], ["La", "1a", 0, 0, 0.3699], ["Pu", "1b", 0.5, 0.5, 0.6372], ["O", "2c", 0.5, 0, 0.5079], ["Se", "1a", 0, 0, 0.8302], ["Se", "1b", 0.5, 0.5, 0.1742]], "relaxed_in": "r²SCAN", "starting_structure": "a calculated one from the Open Quantum Materials Database"}, "ground_state": {"method": "r²SCAN", "program": "dft", "energy_above_hull_meV_per_atom": 12}, "notes_on_the_results": {"notes": ["By their coarse meshes of k-points, the list's energies can be several meV off.", "The magnetic order is undecided, since an order that lay near or below parallel spins in rougher runs has no final run on this structure. The values are for the lowest that has one.", "This is the lowest state found from seven collinear starts. The list's distances and energies, per Pu, are from rougher runs with fewer k-points, on the structure to which parallel spins first relaxed. With the two compared states relaxed and with the full k-points, the best other state lies 4.9 meV per Pu higher. The list leaves out further states, from +104 up. In the list, the state at +103 is a metal.", "Parallel spins gain 141 meV per Pu by a distortion that changes the crystal's symmetry, to which an opposed order led. Much of that gain may come from another filling of the f orbitals, and not from the atoms' moves.", "A distortion to a lower symmetry shifts atoms by up to 0.01 Å, which is averaged out in the structure that is given.", "Another order, which lay 23 meV per Pu below parallel spins in the rougher runs, has no final run on this state's structure. So their lead may be smaller.", "The list is from before parallel spins gained 141 meV per Pu, so its differences hold much of that gain, and aren't couplings of the spins."]}}